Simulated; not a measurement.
{"formula": "Ca2Pt3CuAs4", "space_group": "P-4m2", "property": "orbital make-up of the electronic states", "method": {"name": "r²SCAN, with Löwdin's projections of the states", "program": "our DFT code", "known_error": "In our tests on 61 crystals, our DFT code and VASP agreed within 0.05 eV on a centre and 1 point on a share nine times in ten, but another choice of orbitals often changes a share by 10 to 60% of itself, and typically moves a centre by 0.1 eV, or by 0.3 for an early metal's d and 0.7 for a metal's p."}, "notes": ["Our DFT code projects the states on free atoms' orbitals, made orthogonal by Löwdin's method, and our own script averages over energy, so counts and shares are approximate.", "A shell's centre is the mean energy of the middle 80% of its filled states, over all its element's atoms, and its marks are the means around their 10% and 90% points. Its count includes its share of the bonds, so a formally empty shell has one too.", "Energies are from the Fermi level, and states are counted down to −12 eV, or −17 for As 4s and As 4p. A shell may have gaps between its marks, so its centre is a mean and needn't be a level. Weight in a distant band can pull a mark far out, and the centre too.", "Densities of states are of both spins, and are converged to about 5%, except beside narrow peaks and in dips. Those at the Fermi level are averaged over about 0.1 eV, so beside a steep edge they take in its tail.", "The rest of the states lies in shells that aren't named, such as most elements' outer s, or in no orbital, as between the atoms. Most metals' empty p shells aren't projected on, so their neighbours' counts and shares take in part of that weight.", "The empty d shell of Ca is projected on for the shares, and not for the counts.", "The d shell of Ca is wide enough to take in part of the neighbours' states, so its weight at the Fermi level can be too high.", "These states are calculated without spin–orbit coupling, which would split Pt 5d."], "values": {"filled_shells": {"Pt 5d": {"electrons_per_atom": 9.0, "centre_eV": -3.86, "lower_mark_eV": -6.0, "upper_mark_eV": -1.5}, "Cu 3d": {"electrons_per_atom": 9.8, "centre_eV": -2.97, "lower_mark_eV": -4.0, "upper_mark_eV": -1.9}, "As 4s": {"electrons_per_atom": 1.7, "centre_eV": -11.57, "lower_mark_eV": -13.4, "upper_mark_eV": -3.9}, "As 4p": {"electrons_per_atom": 3.8, "centre_eV": -4.21, "lower_mark_eV": -6.8, "upper_mark_eV": -0.8}}, "states_at_the_fermi_level_per_eV_per_atom": 0.25, "mean_states_per_eV_per_atom_in_ranges_from_the_fermi_level": {"−1.5 to 0 eV": 0.54, "−0.3 to 0 eV": 0.35, "0 to 0.3 eV": 0.24, "0 to 1.5 eV": 0.29}, "shares_at_the_fermi_level_percent": {"As 4p": 41, "Pt 5d": 27, "Ca 3d": 11, "As 4s": 6, "Cu 3d": 4, "the rest": 11}, "states_at_the_fermi_level_per_eV_per_atom_of_its_element": {"Ca 3d": 0.14, "Pt 5d": 0.23, "Cu 3d": 0.11, "As 4s": 0.037, "As 4p": 0.26}}, "structure": {"cell": {"a": 4.312, "c": 10.18}, "sites": [["Ca", "2g", 0, 0.5, 0.2437], ["Pt", "1a", 0, 0, 0], ["Pt", "2g", 0, 0.5, 0.6261], ["Cu", "1b", 0.5, 0.5, 0], ["As", "1c", 0.5, 0.5, 0.5], ["As", "1d", 0, 0, 0.5], ["As", "2g", 0, 0.5, 0.8667]], "relaxed_in": "r²SCAN", "starting_structure": "a calculated one from the Alexandria database"}, "ground_state": {"method": "r²SCAN", "program": "our DFT code", "energy_above_hull_meV_per_atom": 119, "magnetic_order": "none"}, "notes_on_the_results": {"notes": ["Within 1.5 eV of the Fermi level the density of states, per eV and atom and averaged over about 0.1 eV, is highest (0.70) at −1.20 eV. Within 1.5 eV of the Fermi level it is lowest (0.23) at the upper end of that range."]}, "run_times": {"this_property": ["Our DFT code, r²SCAN single point with density of states, 2 runs (10 atoms, 256 k-points, 1,575-point k-mesh for the density of states): 31 to 35 s each on 16 vCPUs (AMD EPYC).", "Of these, the runs added for the analysis of the shells (methods run: r²SCAN) used 9.3 vCPU-minutes.", "Of these, the runs added for the analysis of the Fermi level (methods run: r²SCAN) used 8.3 vCPU-minutes.", "A calculation may also rest on runs that weren't added for it."]}}